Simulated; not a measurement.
{"formula": "Cs3Sn2Cl7", "space_group": "I4/mmm", "property": "effective masses", "method": {"name": "r²SCAN+rVV10 without spin–orbit coupling or phonons, as the bare bands' conductivity masses, averaged over each edge's carriers at 300 K", "program": "The DFT code and BoltzTraP2 26.3.1", "known_error": "In our tests against HSE06 with spin–orbit coupling, r²SCAN's mean masses were 8% off for the electrons of 12 semiconductors and 13% off for the holes of nine, which were mostly too light."}, "notes": ["A carrier's mass is the harmonic mean over directions.", "The distance to the next band is the least at one k-point, among the states within 0.1 eV of the edge.", "Spin–orbit coupling on its heavy atoms can change the masses markedly.", "Values are capped at 50 mₑ. A heavier mass is only rough, and the interpolation's noise can make it far too light.", "Coordinates of k are in the reciprocal axes of the conventional cell.", "The remaining notes are on the crystal's structure and ground state.", "The gap of a halide in r²SCAN+rVV10 is typically 25 to 35% too narrow, by our tests.", "With spin–orbit coupling a gap in r²SCAN+rVV10 is usually too narrow, so it needn't be nearer the real one than the gap without."], "values": {"electron_mass_mₑ": 0.34, "electron_masses_by_direction_mₑ": {"in the ab plane": 0.23, "along c": 7.7}, "electron_density_of_states_mass_mₑ": 0.88, "effective_density_of_conduction_states_at_300_K_per_cm3": 2.1e+19, "conduction_bottom_at": "zone-boundary point k = (0.5, 0.5, 0)", "distance_to_the_next_conduction_band_eV": 0.0, "hole_mass_mₑ": 0.21, "hole_masses_by_direction_mₑ": {"in the ab plane": 0.14, "along c": "over 50"}, "hole_density_of_states_mass_mₑ": 0.55, "effective_density_of_valence_states_at_300_K_per_cm3": 1e+19, "valence_top_at": "zone-boundary point k = (0.5, 0.5, 0)", "distance_to_the_next_valence_band_eV": 0.48}, "structure": {"cell": {"a": 5.513, "c": 28.03}, "sites": [["Cs", "2a", 0, 0, 0], ["Cs", "4e", 0, 0, 0.1806], ["Sn", "4e", 0, 0, 0.4], ["Cl", "2b", 0, 0, 0.5], ["Cl", "4e", 0, 0, 0.3014], ["Cl", "8g", 0, 0.5, 0.0959]], "relaxed_in": "r²SCAN+rVV10", "starting_structure": "a calculated one from the Alexandria database"}, "ground_state": {"method": "r²SCAN+rVV10", "program": "dft", "energy_above_hull_meV_per_atom": 26, "magnetic_order": "none"}, "notes_on_the_results": {"notes": ["Holes, whose edge lies at the zone-boundary point k = (0.5, 0.5, 0): 0.14 mₑ in the ab plane and over 100000 along c, with a harmonic mean of 0.21. Their density-of-states mass, with all bands and valleys, is 0.55 mₑ. At the edge's own wavevector, the next band lies 0.49 eV lower. Among the states within 0.1 eV of the edge, that vertical distance falls to about 0.48 eV."]}, "run_times": {"this_property": ["r²SCAN+rVV10 single point with band energies, 2 runs (12 atoms, 25 k-points): 8 s (bands at 1 k-point) and 10 s (bands at 21 k-points) on 4 vCPUs.", "r²SCAN+rVV10 single point with band energies, 5 runs (12 atoms, 25 k-points): from 5 s (bands at 58 k-points) to 45 s (bands at 320 k-points) on 16 vCPUs, summing to 79 s.", "BoltzTraP2, band interpolation and Boltzmann transport (12 atoms, 6 bands, 423 irreducible k-points): 6 s on 4 vCPUs (Intel Xeon).", "Together these used 23 vCPU-minutes."]}}